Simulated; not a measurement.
{"formula": "Ti3SnO8", "space_group": "P2", "property": "a calculation that gave no result", "of": {"calculation": "a search for hops in a learned potential", "settings": {"ion": "O", "by": "interstitial"}}, "method": {"name": "a search for hops in a learned potential, for the crystal as relaxed in r²SCAN", "program": "UPET 0.3.1, and the DFT code"}, "notes": ["The remaining notes are on the crystal's structure and ground state.", "The gap in r²SCAN is typically 20 to 30% too narrow, by our tests."], "structure": {"cell": {"a": 4.599, "b": 5.589, "c": 4.97, "beta": 90.49}, "sites": [["Ti", "1a", 0, 0, 0], ["Ti", "1b", 0, 0.658, 0.5], ["Ti", "1c", 0.5, 0.5131, 0], ["Sn", "1d", 0.5, 0.1578, 0.5], ["O", "2e", 0.2188, 0.9296, 0.6772], ["O", "2e", 0.2324, 0.7054, 0.175], ["O", "2e", 0.2651, 0.2091, 0.155], ["O", "2e", 0.2694, 0.4453, 0.6739]], "relaxed_in": "r²SCAN", "starting_structure": "a calculated one from the Alexandria database"}, "ground_state": {"method": "r²SCAN", "program": "dft", "energy_above_hull_meV_per_atom": 23, "magnetic_order": "none"}, "notes_on_the_results": {"notes": ["No barrier is given for interstitial O, since the search in the learned potential failed to reach the saddle of a hop that may decide the barrier, and a second search, in PET-OMat, gave no sound path either. So DFT had no sound path to calculate. The search ran in the learned potential PET-MAD, in a supercell of 48 atoms that repeats every 8.8 Å, with the crystal's lattice held. The interstitial and its saddles were then relaxed again in a cell of 288 atoms (15.0 Å), whose energies are given. The potential has no notion of charge. The interstitial can rest in several forms. Form A is at (0.37, 0.73, 0.27), with 2 Ti at 1.97 to 2.09 Å and 1 O at 1.45 Å. Form B, which is 0.07 eV higher, is at (0.36, 0.80, 0.14), with 2 Ti at 1.99 to 2.13 Å and 1 O at 1.44 Å. Form C, which is 0.10 eV higher, is at (0.17, 0.55, 0.16), with 2 Ti at 1.92 to 1.97 Å and 1 O at 1.45 Å. Form D, which is 0.11 eV higher, is a pair of O atoms 1.43 Å apart that share one O2 site. Energies are counted from the interstitial's lowest form. The interstitial's lowest hops are one from form B to form C, in which 2 atoms move together, by 0.89 and 0.82 Å, with its saddle at 0.10 eV; one from form A to form D, in which 3 atoms move together, by 2.64, 0.80 and 0.75 Å, at 0.12 eV; one from form A to form C, in which 2 atoms move together, by 0.89 and 0.80 Å, at 0.12 eV; one from form A to form D, of 0.81 Å, at 0.17 eV; one from form B to form D, of 0.75 Å, at 0.22 eV. Of 40 candidate hops, 11 were followed to a saddle. As the potential relaxes them, without DFT, the hops that it followed to a saddle cross the crystal along c at 0.93 eV, which is at best an upper limit. That figure doesn't count as a value. Halfway along, and roughly relaxed by the potential in the smaller cell, 2 hops whose saddles weren't reached lie at 0.30 eV and 0.34 eV. The search broke down there, so that is no result. Their bands had their highest images at 1.32 eV and 1.22 eV when given up, which is no result either. The search was then repeated with PET-OMat as the potential. As the potential relaxes them, without DFT, the hops that it followed to a saddle cross the crystal along ⟨110⟩ at 0.47 eV, which is at best an upper limit. That figure doesn't count as a value. Halfway along, and roughly relaxed by the potential in the smaller cell, one hop whose saddle wasn't reached lies at 0.40 eV. The search broke down there, so that is no result. Its band had its highest image at 0.90 eV when given up, which is no result either. Every barrier, place, length and energy here, but the perfect crystal's, comes from structures that the learned potential relaxed and DFT didn't. Fixed settings of the search for hops, unless a run says otherwise: BFGS relaxes the defect's forms to 0.015 eV/Å or for 150 steps, whichever comes first. Each hop is first relaxed halfway along, in up to 5 of the roomiest ways past the atoms in between. Only hops that may bear on a barrier, and a few more, get a band, by one of those ways. Another way gets one only if its middle lies below that band's top, so a lower way can be missed. A band starts with 5 to 9 images between its ends, and has springs of 1 eV/Å² and the improved tangent. FIRE moves it to 0.3 eV/Å or for 25 steps, and then, with its top image climbing and looser limits for the others, to 0.04 eV/Å or for 80 steps. A band that passes a resting place is split there. A top image that hasn't settled is then moved on its own, by BFGS. A hop is given up if its ends relax to other places, if over 0.12 eV/Å is left on its top image, or if an atom jumps over 2.2 Å between images. In a larger cell BFGS relaxes each form and saddle to 0.01 eV/Å or for 110 steps, with a saddle kept from moving along its unstable mode, or along its band if none is found. It counts as lost there if its fastest atom's distance to one of its 4 nearest neighbours changes by over 0.3 Å. Any band still running 120 minutes into the search is stopped, and so is any relaxation at 180 minutes. Fixed settings of the denser bands in PET-MAD: up to 12 hops that still have no saddle, and may decide the easiest path or the barrier that was asked for, get such bands from two starts, and keep the lower. Those have 7 to 35 images between their ends, whatever number the run has set, and springs of 5 eV/Å². FIRE moves them whole for up to 250 steps, and only then do their top images climb, by BFGS. They are given up 220 minutes into the search, and in this potential the search's other two limits on time are 180 minutes longer than usual. Within one search, any second potential only recalculates the energies, with no atom moved, and its figures aren't given here."]}, "run_times": {"this_calculation": ["The learned potential PET-MAD, relaxations and nudged elastic bands for an interstitial's hops, then single points of the smaller cell in PET-OMat (49 atoms, at least 11 paths, minima and saddles relaxed again with 289 atoms): 3.9 h on 16 vCPUs (AMD EPYC).", "The learned potential PET-OMat, relaxations and nudged elastic bands for an interstitial's hops, then single points of the smaller cell in PET-MAD (49 atoms, at least 20 paths, minima and saddles relaxed again with 289 atoms): 4.2 h on 16 vCPUs (AMD EPYC).", "Together these used 130 vCPU-hours."]}}